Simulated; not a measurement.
{"formula": "Rh2O3", "space_group": "Pbcn", "property": "self-trapping of a carrier as a small polaron", "of": {"carrier": "electron"}, "method": {"name": "r²SCAN supercell at one k-point, searched from several distortions in PBEsol, with the carrier's self-interaction avoided by taking its energy from an orbital of the distorted, neutral cell and its forces from a run with a twentieth of it", "program": "VASP 6.6.1, with our DFT code for the permittivities", "known_error": "In 34 cases in oxides and halides, of which only three were free holes, it agreed with measurement on whether a carrier traps itself."}, "notes": ["A starting distortion around a single atom was calculated for Rh, and for no other element.", "The remaining notes are on the crystal's structure and ground state.", "The measured crystal that matches it was made under high pressure, and may be only metastable at normal pressure."], "caution": "The crystal's structure or ground state is in some doubt; see the notes after the results.", "values": {"trapping_energy_eV": 0.0}, "structure": {"cell": {"a": 7.265, "b": 5.183, "c": 5.389}, "sites": [["Rh", "8d", 0.1063, 0.2497, 0.0308], ["O", "4c", 0, 0.5511, 0.25], ["O", "8d", 0.1512, 0.1062, 0.3872]], "relaxed_in": "r²SCAN", "starting_structure": "a measured one from the Crystallography Open Database"}, "ground_state": {"method": "r²SCAN", "program": "our DFT code", "energy_above_hull_meV_per_atom": 0, "magnetic_order": "none"}, "notes_on_the_results": {"notes": ["The supercell has 80 atoms, and its images lie 10.4 Å apart. In that cell, at one mean-value k-point, away from Γ, VASP relaxed two starting distortions with PBEsol, in which none bound the electron, and then the likeliest of them with r²SCAN. In r²SCAN, at that k-point, the undistorted cell's lowest empty orbital is 85% on Rh and 15% on O, counting only what lies within spheres about the atoms, which would miss much of it if it is s-like.", "No self-trapped electron was found. From the likeliest starting structure it spread too far to count as localised in both functionals, even when the forces that it exerts on the atoms were artificially increased. So the trapping energy is given as 0. A large polaron, wider than the cell, isn't ruled out.", "The remaining notes are on the crystal's structure and ground state.", "In our tests on compounds of Rh, Ir, Pd, Pt or Au with oxygen or a halogen, so narrow a gap in r²SCAN was typically 45 to 65% narrower than HSE06's, which may itself be too wide."]}, "run_times": {"this_property": ["Our DFT code, r²SCAN single point (20 atoms, 54 k-points): 7 s on 4 vCPUs (AMD EPYC).", "Our DFT code, r²SCAN DFPT Γ-point phonons, permittivity and Born charges with their ground state (20 atoms, 120 k-points, further k-points of its own for the field's response): 73 s on 16 vCPUs (AMD EPYC).", "pydefect, finite-size charge corrections: 3 s on 4 vCPUs (AMD EPYC)."]}}